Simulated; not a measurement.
{"formula": "LiZnP", "space_group": "F-43m", "property": "the band gap in the modified Becke–Johnson potential, a semilocal stand-in for a hybrid", "method": {"name": "the mBJ potential, starting from the crystal as relaxed in r²SCAN", "program": "VASP 6.6.1", "run_in": "mBJ", "in_general": "Tran and Blaha's potential (2009) is made for gaps. It is self-consistent on the ground state's structure and magnetic order, without spin–orbit coupling. In our tests against measured gaps, it erred by 0.2 eV without bias for 29 common s–p semiconductors, where r²SCAN was 0.55 too low. mBJ averaged 0.7 too low for wide-gap insulators, 0.4 for empty d shells and 1.3 for copper(I). Open d shells can be far off. VASP gives the potential and its levels, and our own scripts find the band edges.", "caveats": ["The authors of mBJ fitted its two parameters to the measured band gaps of 23 solids, and this crystal may have been among them."]}, "structure": {"cell": {"a": 5.705}, "sites": [["Li", "4a", 0, 0, 0], ["Zn", "4b", 0.5, 0.5, 0.5], ["P", "4c", 0.25, 0.25, 0.25]], "relaxed_in": "r²SCAN", "starting_structure": "a measured one from the Crystallography Open Database"}, "values": {"band_gap_in_mBJ_in_eV": 1.96, "excess_of_the_least_direct_gap_over_the_band_gap_in_mBJ_in_eV": 0.73}, "notes_on_the_results": {"notes": ["Band gap in mBJ, by VASP, on the structure that r²SCAN gave: 1.96 eV, indirect, from Γ to X. The least direct gap is 2.68 eV, at Γ.", "The potential's strength c, which follows from the cell's mean of |∇ρ|/ρ, is 1.21. Becke and Johnson's own potential has c = 1.", "Band gap in r²SCAN itself, by our DFT code in the ground state: 1.58 eV, indirect, from Γ to X."]}, "run_times": {"this_calculation": ["VASP, mBJ ground state and band-edge search (3 atoms, 6×6×6 k-mesh): 31 s on 16 vCPUs (AMD EPYC)."]}}